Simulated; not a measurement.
{"formula": "Au5Cd8", "space_group": "I-43m", "property": "Bader charges", "method": {"name": "r²SCAN, with Bader's analysis of the density", "program": "our DFT code", "known_error": "In our tests on over 100 crystals, our DFT code's and VASP's mean charges of an element differed by 0.01 e in the median, and by about 0.3 e at most, in perchlorates, where our DFT code's match a calculation with all the electrons."}, "notes": ["Sites are numbered by element in the order of the structure's list, and are given only where an element's atoms differ by 0.05 e or more.", "A Bader charge is not an oxidation state: in a salt it's usually smaller, and in an alloy it also counts how the atoms share the space.", "Our own script averages the atoms' charges, and gives any maximum of the density on a bond between two like atoms of a non-metal or metalloid to those atoms.", "Electrons between the atoms, as in an electride, count as an atom's unless the density has a maximum there.", "The values leave out spin–orbit coupling."], "structure": {"cell": {"a": 10.001}, "sites": [["Au", "8c", 0.1763, 0.1763, 0.1763], ["Au", "12e", 0.3586, 0, 0], ["Cd", "8c", 0.3914, 0.3914, 0.3914], ["Cd", "24g", 0.1868, 0.1868, 0.4642]], "relaxed_in": "r²SCAN", "starting_structure": "a calculated one from the Materials Project"}, "values": {"mean_charges_e": {"Au": -0.59, "Cd": 0.37}, "charges_of_unlike_sites_e": {"Au1": -0.62, "Au2": -0.57}, "mean_basin_volumes_Å3": {"Au": 21.6, "Cd": 17.7}}, "ground_state": {"method": "r²SCAN", "program": "our DFT code", "energy_above_hull_meV_per_atom": 48, "magnetic_order": "none"}, "run_times": {"this_property": ["Our DFT code, r²SCAN single point with Bader charges (26 atoms, 6×6×6 k-mesh): 33 s on 16 vCPUs (Intel Xeon)."]}}